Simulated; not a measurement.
{"step": "Al(CH3O)I2* → AlI2* + CH3O*", "face": "Al₃Ta(110)", "about": "Part of a network of reactions for the thermal atomic layer deposition of Al3Ta on itself. The slab was cut from the crystal at rev-vdW-DF2's lattice (a = 3.846, c = 8.550 Å), and is 8.1 Å thick, with its lowest 57% of atoms held and Al outermost. In rev-vdW-DF2 it had the lowest surface energy of 23 endings of 9 low-index faces that aren't polar, each in its smallest cell, at chemical potentials midway between those of the film's equilibria with its two neighbouring solids. In rev-vdW-DF2's tests of this slab with Cl, CO and an adatom, a finer k-mesh than the energies' moved an energy of adsorption by up to 0.01 eV (0.7%), a wider cell (where the site was the same) by 0.01 eV (0.6%), and more held layers by 0.04 eV (2.3%), where the percentages are of those energies' mean size.", "method": "Plane-wave PAW DFT in our DFT code. rev-vdW-DF2 made the structures and vibrations, from starts that learned potentials proposed, and r²SCAN+rVV10, optB88-vdW and RPBE are single points on those structures. optB88-vdW is close kin to rev-vdW-DF2, so their agreement shows little, and RPBE has no dispersion, so it binds large fragments too weakly. A star marks what is adsorbed. Each fragment is alone in its cell on a clean face, where a film that grows is crowded and rough. Energies are electronic, with no zero-point energy unless they say so. The slab is Al66Ta18, with its lowest 48 atoms held, in a cell of 1.40 nm² by 25 Å, with a dipole correction. Its k-mesh is 2×2 shifted for structures and 3×3 for energies, which are extrapolated from a Gaussian smearing of 0.2 eV. Each energy had a search for lower electronic states. rev-vdW-DF2's also tested for a magnet, and the other methods have spin only where it found one. Wavenumbers are with the slab held still, so by the reduced mass the stretch of a bond to one of its atoms is too low, by up to about half where that atom is much the lighter. Reactants and products are each at their lowest found, and apart, from runs that aren't among those timed here. Free molecules and solids were relaxed in rev-vdW-DF2 too, in cells and meshes of their own, and each method has one cutoff for them and the slab. Atoms count as bonded within 1.22 times the sum of their covalent radii plus 0.1 Å, and hollows of different stacking aren't told apart.", "search": "The learned potential PET-MAD began 18 scans and 40 guesses with the bonds half made, and refined the lowest, which it also tried at 24 other places. Another learned potential climbed from 32 copies of the lowest tops. DFT tried 1 of the lowest paths, and a lower one may exist. Moves between sites and conformers are taken to be faster than the step. One calculator jumped between all these structures, which is the likely cause of any warning on its trajectory's energy.", "known_errors": ["Against 15 barriers of small molecules on Ru, Rh, Ir and NiAl, derived from measurements (three are those of functionals that match molecular beams, one of them RPBE), the mean absolute error was 0.41 eV (46% of the mean size) in rev-vdW-DF2, 0.50 (55%) in r²SCAN+rVV10, 0.35 (39%) in optB88-vdW and 0.16 (18%) in RPBE. On average rev-vdW-DF2 put the 7 from the gas 0.56 eV (77%) too low, the 5 splittings on the surface 0.29 eV (31%) too low and the 3 recombinations 0.28 eV (22%) too high. In rev-vdW-DF2, 29 differences between them of over 0.2 eV (0.87 on average) were 58% off, and 86% had the right sign. So rev-vdW-DF2 missed our pass mark (0.2 eV and 25%, with differences under 50% off and 85% right in sign). RPBE met it. Trends between faces are barely tested. No measured case had a halogen, a precursor or a large ligand, or was on Mo or a silicide.", "In all 26 whole reactions that were checked against tabulated enthalpies (of metal halides, carbonyls and RuO₄), all four methods put the way from the gaseous precursor to the film too far uphill, by a mean 1.6 to 1.9 eV a molecule (47% to 57% of the mean size). Their spread doesn't show this error, and how it's shared among the steps is unknown.", "A random 162 steps were searched again on PET-MAD alone, about three times as hard and from another seed. In rev-vdW-DF2 its top was over 0.1 eV lower (about 14% of a typical barrier) in 24, and that much higher in 11. Only 10 of the lower ones were converged saddles that lead to the products, and those were at most 0.5 eV lower.", "As a test of the program alone, VASP made r²SCAN+rVV10 single points on the same structures for 1099 steps of smaller fragments without spin. Its barriers differed from our DFT code's by a mean 0.004 eV (0.6% of their mean size), and by at most 0.03."], "outcome": "The top is a saddle that was converged on DFT's forces, with a negative curvature along its mode. DFT relaxations from its two sides gave the structures before and after it. Those could stop at 0.05 eV/Å, so either may be a shelf and no true minimum.", "top_above_the_reactants_eV": {"rev-vdW-DF2": 0.91, "r²SCAN+rVV10": 1.02, "optB88-vdW": 0.93, "RPBE": 0.89, "range": "0.13 eV, 14% of their mean size (0.11 eV without RPBE)"}, "top_above_the_free_molecule_eV": {"rev-vdW-DF2": -2.17, "r²SCAN+rVV10": -2.24, "optB88-vdW": -2.15, "RPBE": -1.05, "range": "1.19 eV, 63% of their mean size (0.09 eV without RPBE)", "signs": "agree"}, "reaction_energy_eV": {"rev-vdW-DF2": 0.72, "r²SCAN+rVV10": 0.8, "optB88-vdW": 0.75, "RPBE": 0.62, "range": "0.18 eV, 25% of their mean size (0.08 eV without RPBE)", "signs": "agree"}, "rates": {"about": "By transition-state theory, at kT/h over the highest in free energy of the top and the two sides, with no tunnelling, diffusion or count of equivalent paths. Where two fragments meet, a constant is per site, and is to be multiplied by both coverages. The adsorbate's atoms vibrate harmonically on a rigid slab, with imaginary modes and those under 50 cm⁻¹ raised to that, which understates the entropy of what is loosely bound.", "°C": [200, 300, 400], "forward": {"rev-vdW-DF2_zero_point_change_to_the_top_eV": -0.04, "rev-vdW-DF2_prefactor_over_the_top_at_300_°C_per_s": "1.0e+13", "log10_rate_constant_per_s": {"rev-vdW-DF2": [3.6, 5.3, 6.5], "r²SCAN+rVV10": [2.5, 4.4, 5.7], "optB88-vdW": [3.5, 5.2, 6.4], "RPBE": [3.8, 5.5, 6.6], "range": [1.3, 1.1, 0.9], "range_without_RPBE": [1.1, 0.9, 0.8]}}, "backward": {"rev-vdW-DF2_zero_point_change_to_the_top_eV": -0.02, "rev-vdW-DF2_prefactor_over_the_top_at_300_°C_per_s": "5.0e+12", "log10_rate_constant_per_s": {"rev-vdW-DF2": [10.8, 11.1, 11.4], "r²SCAN+rVV10": [10.5, 10.9, 11.2], "optB88-vdW": [10.9, 11.3, 11.5], "RPBE": [10.0, 10.5, 10.8], "range": [0.9, 0.8, 0.7], "range_without_RPBE": [0.4, 0.4, 0.3]}}, "from_the_gas": {"about": "Of an ideal gas that is trapped at every collision, and then either leaves or takes this step, on 15 sites a nm².", "collisions_per_site_and_s_at_10_Pa": [4600.0, 4200.0, 3800.0], "log10_chance_per_collision": {"rev-vdW-DF2": [0.0, 0.0, 0.0], "r²SCAN+rVV10": [0.0, 0.0, 0.0], "optB88-vdW": [0.0, 0.0, 0.0], "RPBE": [0.0, 0.0, 0.0], "range": [0.0, 0.0, 0.0], "range_without_RPBE": [0.0, 0.0, 0.0]}}}, "in_rev-vdW-DF2": {"apart": {"Al(CH3O)I2*": "Al to 4 Al and 1 Ta; O to 1 Al; I to 1 Al (×2)", "AlI2*": "Al to 4 Al and 1 Ta; I to 1 Al (×2)", "CH3O*": "O to 2 Al"}, "along_the_path": {"before": {"eV_against_the_top_on_the_structures_mesh": -0.9, "parting_Al1–O6_Å": 1.85, "bonded": "Al to 4 Al and 1 Ta; O to 1 Al; I to 1 Al (×2)"}, "top": {"eV_against_the_top_on_the_structures_mesh": 0.0, "parting_Al1–O6_Å": 2.65, "bonded": "Al to 4 Al and 1 Ta; O to 2 Al; I to 1 Al (×2)"}, "after": {"eV_against_the_top_on_the_structures_mesh": -0.16, "parting_Al1–O6_Å": 3.49, "bonded": "Al to 4 Al and 1 Ta; O to 2 Al; I to 1 Al (×2)"}}, "at_the_top": {"bonds_to_the_slab_Å": {"Al1–Ta(s)": [2.63], "Al1–Al(s)": [2.78, 2.88, 3.04, 3.15], "O6–Al(s)": [1.89, 2.21], "I7–Al(s)": [2.97], "I8–Al(s)": [3.04]}, "own_bonds_Å": {"C2–H3": 1.1, "C2–H4": 1.1, "C2–H5": 1.1, "C2–O6": 1.45, "Al1–I7": 2.66, "Al1–I8": 2.62}, "bader_charge_e": -1.3, "bader_charges_e": {"Al1": 1.05, "C2": 0.44, "H3": 0.01, "H4": 0.03, "H5": 0.0, "O6": -1.42, "I7": -0.71, "I8": -0.7}, "work_function_eV": {"clean": 4.01, "with_it": 4.01}, "d_band_centre_of_the_bonded_atoms_when_clean_eV": 0.47, "largest_move_of_a_slab_atom_Å": 0.11, "wavenumbers_cm-1": "181i 89i 24 29 35 61 70 81 99 139 189 210 292 335 377 947 1124 1136 1417 1431 1437 2920 2989 3012", "structure_Å": "Al1 0.00 0.00 1.39; C2 2.19 -2.45 2.74; H3 1.43 -3.24 2.79; H4 2.08 -1.77 3.60; H5 3.19 -2.91 2.78; O6 2.05 -1.67 1.52; I7 -1.50 -1.54 2.97; I8 1.12 1.73 3.01; Ta(s) -0.33 0.07 -1.21; Al(s) 1.04 -2.17 0.01; Al(s) -1.72 2.24 -0.02; Al(s) -1.75 -2.10 0.06; Al(s) 1.06 2.30 0.03; Al(s) 3.70 -2.02 0.08"}}, "notes": ["No barrier was sought between the gas and its adsorbed state."], "doubts": ["Some of these results are doubtful; see the notes after them."], "notes_on_the_results": {"doubts": ["The top has a second imaginary mode, of 89i cm⁻¹, so a lower structure may lie near."]}, "run_times": ["a search for a fragment's poses with the learned potential PET-MAD (92 atoms): 665 s on 16 vCPUs (Intel Xeon).", "a search for a step's saddles with the learned potential PET-MAD (92 atoms): 1,237 s on 16 vCPUs (Intel Xeon).", "rev-vdW-DF2 search for a saddle and its ends in our DFT code, with the learned potential PET-MAD choosing the steps (92 atoms): 674 s on 16 vCPUs (Intel Xeon).", "rev-vdW-DF2 relaxation of a slab in our DFT code (84 atoms): 35 s on 16 vCPUs (AMD EPYC).", "rev-vdW-DF2 single point on a slab in our DFT code, with a search for lower electronic states, 3 runs (84 to 92 atoms): 18 to 293 s each on 16 vCPUs (AMD EPYC).", "r²SCAN+rVV10 single point on a slab in our DFT code, with a search for lower electronic states, 2 runs (84 to 92 atoms): 126 to 247 s each on 16 vCPUs (AMD EPYC, Intel Xeon).", "optB88-vdW single point on a slab in our DFT code, with a search for lower electronic states, 2 runs (84 to 92 atoms): 29 to 77 s each on 16 vCPUs (AMD EPYC, Intel Xeon).", "RPBE single point on a slab in our DFT code, with a search for lower electronic states, 2 runs (84 to 92 atoms): 28 to 177 s each on 16 vCPUs (AMD EPYC, Intel Xeon).", "searches for saddles and their ends with a learned potential, and not DFT (92 atoms): 10 s on one shared H100.", "rev-vdW-DF2 force constants of an adsorbate by finite differences in our DFT code, 2 runs (92 atoms): 456 to 637 s each on 16 vCPUs (Intel Xeon)."]}